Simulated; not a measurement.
{"formula": "Mn2IBr3", "space_group": "P-3m1", "property": "orbital make-up of the electronic states", "method": {"name": "r²SCAN+U+rVV10 (U = 1.7 eV on Mn), with Löwdin's projections of the states", "program": "our DFT code", "known_error": "In our tests on eleven compounds of Cr to Ni, VASP's U, which acts on other orbitals than our DFT code's, gave the d states 1 to 9 points more of the valence edge, in one made the lowest empty state another band's, and moved the d states' centre up by up to 0.4 eV and the anion's p down by up to 0.6 in the five where those were compared, while another choice of orbitals often changes a share by 10 to 60% of itself."}, "notes": ["Our DFT code projects the states on free atoms' orbitals, made orthogonal by Löwdin's method, and our own script averages over energy, so counts and shares are approximate.", "A shell's centre is the mean energy of the middle 80% of its filled states, over all its element's atoms, and its marks are the means around their 10% and 90% points. Its count includes its share of the bonds, so a formally empty shell has one too.", "Energies are from the valence-band top, and states are counted down to −12 eV, or −17 for I 5p and Br 4p. A shell may have gaps between its marks, so its centre is a mean and needn't be a level. Weight in a distant band can pull a mark far out, and the centre too.", "The U lowers the filled states of the shell that it acts on and raises the empty ones, so these figures depend on its size.", "The shares of the highest filled and the lowest empty state are means over any states that are degenerate with them. Those within 0.3 eV can differ, since a flatter band nearby can outweigh that state.", "The rest of the states lies in shells that aren't named, such as most elements' outer s, or in no orbital, as between the atoms. Most metals' empty p shells aren't projected on, so their neighbours' counts and shares take in part of that weight.", "These states are calculated without spin–orbit coupling, which would split Br 4p and I 5p.", "The remaining notes are on the crystal's structure and ground state.", "In our tests on five chlorides and bromides, the gap in r²SCAN with a U was up to 1.5 eV too narrow.", "With spin–orbit coupling a gap in r²SCAN+U+rVV10 is usually too narrow, so it needn't be nearer the real one than the gap without.", "r²SCAN+U+rVV10 can choose the wrong magnetic order, or give one to a crystal that really has none."], "caution": "The crystal's structure or ground state is in some doubt; see the notes after the results.", "values": {"filled_shells": {"Mn 3d": {"electrons_per_atom": 5.2, "centre_eV": -3.66, "lower_mark_eV": -4.5, "upper_mark_eV": -1.6}, "I 5p": {"electrons_per_atom": 5.5, "centre_eV": -1.84, "lower_mark_eV": -4.0, "upper_mark_eV": -0.5}, "Br 4p": {"electrons_per_atom": 5.6, "centre_eV": -2.59, "lower_mark_eV": -4.3, "upper_mark_eV": -0.9}}, "shares_within_0.3_eV_of_the_valence_band_top_percent": {"I 5p": 53, "Br 4p": 30, "Mn 3d": 16, "the rest": 1}, "shares_within_0.3_eV_of_the_conduction_band_bottom_percent": {"Mn 3d": 86, "Br 4p": 1, "I 5p": 1, "the rest": 12}, "shares_of_the_highest_filled_state_percent": {"I 5p": 56, "Br 4p": 28, "Mn 3d": 16}, "shares_of_the_lowest_empty_state_percent": {"Mn 3d": 83, "I 5p": 1, "the rest": 16}}, "structure": {"cell": {"a": 7.861, "c": 6.486}, "sites": [["Mn", "1a", 0, 0, 0], ["Mn", "3e", 0.5, 0, 0], ["I", "2d", "1/3", "2/3", 0.2717], ["Br", "6i", 0.1665, 0.8335, 0.7709]], "relaxed_in": "r²SCAN+U+rVV10 (U = 1.7 eV on Mn)", "starting_structure": "a calculated one from the Alexandria database"}, "ground_state": {"method": "r²SCAN+U+rVV10", "program": "our DFT code", "energy_above_hull_meV_per_atom": 7, "magnetic_order": "antiferromagnetic"}, "notes_on_the_results": {"notes": ["The remaining notes are on the crystal's structure and ground state.", "The ground state's band edges weren't searched for again with spin–orbit coupling, so its gap with that may be too wide."]}, "run_times": {"this_property": ["Our DFT code, r²SCAN+U+rVV10 single point with density of states (24 atoms, 48 k-points, 320-point k-mesh for the density of states, spin-polarised): 3.2 min on 16 vCPUs (Intel Xeon)."]}}